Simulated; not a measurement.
{"formula": "Au2Al2Sn", "space_group": "P6_3/mmc", "property": "optical response and colour of a metal", "method": {"name": "r²SCAN", "program": "dft", "known_error": "In our tests on 21 metals, its reflectance near 633 nm missed the measured one by 4 percentage points in the median, but by 19 to 28 in copper, TiN and AuAl₂, and in an earlier test by 38 in VN."}, "notes": ["The spectrum is that of independent particles, without local fields or spin–orbit coupling. The free electrons' damping isn't calculated, but taken as 0.1 eV. The transitions between bands are smeared by 0.1 eV, and their lifetimes, which would smooth peaks and dips, are left out.", "A reflectance is a flat surface's at normal incidence, and the colour is that of its mirror reflection in daylight. They and ε are means over polarisations. The film is free-standing and has that mean ε, and the sunlight is AM1.5G. The sphere is far smaller than the wavelength, and a value for a range is a mean over photon energy.", "r²SCAN puts the filled d bands of Au too high, so any transitions from them begin too low, in a true metal by some tenths of an eV.", "The lowest plasmon is taken as the first energy at which ε₁ rises through zero with an ε₂ under 2, or under 5 if that zero is sharp. The strongest peak of energy loss can lie far higher. Over 8 eV ε₁ often grazes zero, so the plasmon can be many eV wide, and another zero could have counted. Its energy hasn't been tested against measurement."], "values": {"unscreened_plasma_energy_of_free_electrons_eV": 6.11, "least_unscreened_plasma_energy_over_polarisations_eV": 3.89, "polarisation_of_plasmon_and_onset": "across c", "lowest_plasmon_eV": 13.67, "interband_onset_eV": null, "reflectance_percent": {"450 nm": 72, "550 nm": 64, "633 nm": 65, "650 nm": 65}, "permittivity_at_633_nm": {"ε1": -5.2, "ε2": 30}, "interband_ε2": {"0.5 eV": 36, "0.75 eV": 35, "1 eV": 44, "1.25 eV": 29, "1.5 eV": 27, "2 eV": 29, "3 eV": 15, "5 eV": 4.9}, "plasmonic_quality_−ε1/ε2_at_633_nm": 0.17, "colour_CIELAB": {"L*": 85, "a*": 1, "b*": -5, "C*": 5}, "sunlight_absorbed_by_an_opaque_piece_percent": 31, "daylight_through_a_10_nm_film_percent": 14, "width_of_hyperbolic_range_eV": 0.0, "absorption_of_a_small_sphere_in_water_um2_per_um3": {"400 to 700 nm": 10, "700 to 1350 nm": 4.0}, "mean_interband_ε2_from_800_to_2500_nm": 34}, "structure": {"cell": {"a": 4.252, "c": 12.71}, "sites": [["Au", "4f", "1/3", "2/3", 0.1334], ["Al", "4f", "1/3", "2/3", 0.5665], ["Sn", "2b", 0, 0, 0.25]], "relaxed_in": "r²SCAN", "starting_structure": "a calculated one, made by putting other elements into a structure from the Materials Project or the Crystallography Open Database and relaxing it with the learned potential PET-OMat"}, "ground_state": {"method": "r²SCAN", "program": "dft", "energy_above_hull_meV_per_atom": 9, "magnetic_order": "none"}, "notes_on_the_results": {"notes": ["The DFT code found the electrons' ground state again for the spectrum, with its own PAW datasets, at the structure that an earlier build had relaxed. The spectrum's ε₁ includes, at each photon energy, the part from the empty bands above those that are summed, and from the atoms' cores where their datasets allow that.", "The free electrons' plasma energy is 6.11 eV (7.0 across c and 3.9 along c). The plasmon is given for light polarised across c, where the crystal conducts best. With the transitions between bands, the lowest plasmon lies at 13.67 eV, where that polarisation's ε₁ rises through zero and ε₂, with the free electrons' part, is 1.1.", "Up to 8 eV, the mean ε₂ of the transitions between bands has local peaks of 46 at 1.0 eV and 7.1 at 4.6 eV. For light polarised across c, the ε₂ of the transitions between bands is already over 1 at 0.3 eV, the lowest energy that is looked at, so no onset is given. A clear window, in which it stays under 1 just above the plasmon, is looked for only where the plasmon lies under 5 eV.", "At 633 nm, by axis, ε is −11 + 26i across c and 6.5 + 38i along c. Depending on the polarisation, it reflects 67% across c and 61% along c, a contrast of 5 points by the unrounded values.", "Between 0.5 and 5 eV, a small sphere of it in water absorbs with its most prominent peak at 4.16 eV, where its cross-section for each volume is 81 μm² per μm³ and ε is −3.4 + 4.5i for the polarisation that absorbs most. By 5 eV that cross-section has risen further, to 101. The sphere's plasmon needs ε₁ near −3.5 and a small ε₂.", "From 1.39 eV to 2.20 eV, ε₁ is negative for one polarisation and positive for another, and that is the widest of several such stretches. But to count as hyperbolic it has to be larger in size than ε₂ in both, and no such range is 0.05 eV wide. Within that stretch it comes nearest at 1.72 eV, where ε is −9.7 + 30i across c and 10 + 32i along c."]}, "run_times": {"this_property": ["r²SCAN single point with independent-particle optics (10 atoms, 400 k-points, 60 empty bands, k·p interpolation between the k-points): 53 s on 16 vCPUs (Intel Xeon)."]}}